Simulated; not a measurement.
{"formula": "Zr8C5", "space_group": "R-3m", "property": "electric field gradients and quadrupole couplings", "method": {"name": "r²SCAN", "program": "dft", "known_error": "In our tests on 74 crystals, 83 quadrupole couplings of various elements lay typically 10% from the measured ones, and within 25% four times in five, though small ones can be far off."}, "notes": ["The gradients are for atoms at rest. Vzz is the tensor's principal value of largest size. A coupling is the size of eQVzz/h, for the isotope's tabulated quadrupole moment Q (Stone, IAEA, INDC(NDS)-0833, 2021). A site's number counts its element's sites in the structure's order.", "At C1, C2 and C3, a coarser mesh of k-points may change the gradient by up to a quarter, or by 0.04 × 10²¹ V/m² where it is small."], "values": {"sites": {"Zr1": {"Vzz_1e21_V_per_m2": 0.93, "asymmetry": 0.0, "Vzz_axis": "along c", "isotope": "91Zr", "quadrupole_coupling_size_MHz": 3.94, "highest_NQR_line_MHz": 1.18}, "Zr2": {"Vzz_1e21_V_per_m2": -8.34, "asymmetry": 0.11, "Vzz_axis": "towards a neighbouring C", "isotope": "91Zr", "quadrupole_coupling_size_MHz": 35.5, "highest_NQR_line_MHz": 10.6}, "C1": {"Vzz_1e21_V_per_m2": -0.51, "asymmetry": 0.0}, "C2": {"Vzz_1e21_V_per_m2": 0.86, "asymmetry": 0.0}, "C3": {"Vzz_1e21_V_per_m2": 0.31, "asymmetry": 0.19}}}, "structure": {"cell": {"a": 6.665, "c": 16.312}, "sites": [["Zr", "6c", 0, 0, 0.2433], ["Zr", "18h", 0.1624, 0.8376, 0.0874], ["C", "3a", 0, 0, 0], ["C", "3b", 0, 0, 0.5], ["C", "9d", 0.5, 0, 0.5]], "relaxed_in": "r²SCAN", "starting_structure": "a calculated one, made by putting other elements into a structure from the Materials Project or the Crystallography Open Database and relaxing it with the learned potential PET-OMat"}, "ground_state": {"method": "r²SCAN", "program": "dft", "energy_above_hull_meV_per_atom": 26, "magnetic_order": "none"}, "run_times": {"this_property": ["r²SCAN single point with electric field gradients (13 atoms, 1,024 k-points): 8 s on 16 vCPUs (AMD EPYC).", "r²SCAN single point with electric field gradients (13 atoms, 432 k-points): 12 s on 4 vCPUs (AMD EPYC).", "Together these used 2.9 vCPU-minutes."]}}